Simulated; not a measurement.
{"formula": "Gd2Si2O7", "space_group": "P2_1/c", "property": "effective masses", "method": {"name": "r²SCAN without spin–orbit coupling or phonons, as the bare bands' conductivity masses, averaged over each edge's carriers at 300 K", "program": "The DFT code and BoltzTraP2 26.3.1", "known_error": "We have no test on magnets or on bands as narrow as its electrons' and holes', whose masses depend strongly on the functional, and whose real carriers often hop as small polarons."}, "notes": ["A carrier's mass is the harmonic mean over directions.", "The distance to the next band is the least at one k-point, among the states within 0.1 eV of the edge.", "Spin–orbit coupling on its heavy atoms can change the masses markedly.", "The moments are held in their order, which a real crystal may have lost at 300 K. Another order, even of nearly the same energy, can halve or double a heavy mass.", "Values are capped at 50 mₑ. A heavier mass is only rough, and the interpolation's noise can make it far too light.", "Coordinates of k are in the reciprocal axes of the conventional cell.", "The remaining notes are on the crystal's structure and ground state.", "A crystal with this formula and space group has been made, but this one began from another, predicted structure, and needn't have the same arrangement of atoms.", "The gap in r²SCAN is typically 20 to 30% too narrow, by our tests.", "r²SCAN can choose the wrong magnetic order, or give one to a crystal that really has none."], "caution": "Some of these results are doubtful; see the notes after them.", "structure": {"cell": {"a": 4.71, "b": 11.03, "c": 5.668, "beta": 95.92}, "sites": [["Gd", "4e", 0.3861, 0.1499, 0.5933], ["Si", "4e", 0.1397, 0.6111, 0.3587], ["O", "2a", 0, 0, 0], ["O", "4e", 0.1177, 0.1999, 0.2468], ["O", "4e", 0.2922, 0.5526, 0.1379], ["O", "4e", 0.3741, 0.6815, 0.5389]], "relaxed_in": "r²SCAN", "starting_structure": "a calculated one from the Open Quantum Materials Database"}, "values": {"electron_mass_mₑ": "over 50", "electron_masses_by_direction_mₑ": {"at 3° from a": "over 50", "along b": "over 50", "at 3° from the normal to the ab plane": "over 50"}, "electron_density_of_states_mass_mₑ": 47, "effective_density_of_conduction_states_at_300_K_per_cm3": 8.1e+21, "conduction_bottom_at": "zone-boundary point k = (0.5, 0.5, −0.5)", "distance_to_the_next_conduction_band_of_its_spin_eV": 0.0, "hole_mass_mₑ": 3.3, "hole_masses_by_direction_mₑ": {"at 21° from a": 2.9, "at 15° from [101]": 3.2, "along b": 3.9}, "hole_density_of_states_mass_mₑ": 3.0, "effective_density_of_valence_states_at_300_K_per_cm3": 1.3e+20, "valence_top_at": "zone-boundary point k = (0.5, 0, 0)", "distance_to_the_next_valence_band_of_its_spin_eV": 0.0}, "ground_state": {"method": "r²SCAN", "program": "dft", "energy_above_hull_meV_per_atom": 9, "magnetic_order": "antiferromagnetic"}, "notes_on_the_results": {"notes": ["The conduction band comes within 0.02 eV of its bottom at the zone-boundary point k = (0.5, 0, 0) too.", "Electrons, whose edge lies at the zone-boundary point k = (0.5, 0.5, −0.5): 99 mₑ at 3° from a, 380 along b and 630 at 3° from the normal to the ab plane, with a harmonic mean of 210. Their band comes within 0.02 eV of that edge at the zone-boundary point k = (0.5, 0, 0), where the gap counts as direct. Their density-of-states mass, with all bands and valleys, is 47.2 mₑ. Two bands of one spin meet at the edge.", "HSE06 puts the conduction bottom at Γ, so the electrons' masses may differ from these.", "The conduction bottom is probably gadolinium's empty 4f level, as it chiefly was in 161 of the 162 similar crystals with such heavy electrons whose edges we analysed. The electrons' masses then depend strongly on where that level falls, and in one repeat a second code's was nearly three times as heavy.", "The remaining notes are on the crystal's structure and ground state.", "The crystal lies 9 meV per atom above another structure of this formula, a measured one (COD 8103805) in space group P-1."]}, "run_times": {"this_property": ["r²SCAN single point with band energies, 6 runs (22 atoms, 144 k-points, spin-polarised): from 34 s (bands at 1 k-point) to 2.9 min (bands at 320 k-points) on 16 vCPUs, summing to 9.2 min.", "BoltzTraP2, band interpolation and Boltzmann transport (22 atoms, 42 bands, 381 irreducible k-points): 13 s on 4 vCPUs (Intel Xeon).", "Together these used 2.5 vCPU-hours."]}}